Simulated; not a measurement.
{"property": "adsorption energy", "adsorbate": "AlEt3", "adsorbate_name": "triethylaluminium", "adsorbate_formula": "C6H15Al", "surface": "bare Pd(111)", "series": ["Adsorption of compounds of Al on bare Pd(111), changing the ligands", "Adsorption of AlEt3 on the close-packed faces of bare metals, changing the metal"], "definition": "The energy of the slab with one adsorbate, less those of the relaxed clean slab and the free adsorbate, so that a negative one means binding. It has no zero-point, thermal or spin–orbit term.", "method": "Plane-wave PAW DFT, with a dipole correction and Gaussian smearing of 0.2 eV, extrapolated to none. r²SCAN+rVV10 relaxed the slabs at a cutoff of 570 eV with a shifted 2×2 mesh, and their energies are single points with a shifted 3×3 mesh. rev-vdW-DF2 and vdW-DF2 each relaxed the lowest structure and its references again, with no search of its own (so a looser form may be lower in it) and with the slab scaled to its own lattice, at 510 eV (570 for vdW-DF2). The free adsorbate is in a box, at Γ with 0.01 eV of smearing, relaxed from a conformer that the learned potential OrbMol chose. The DFT code's cutoffs are the middle of a smooth edge, and its single points have its search for lower electronic states. The slab's runs have no spin, though r²SCAN+rVV10 would lower the clean one's free energy at this smearing by 0.43 eV by making it magnetic, which is probably an artefact.", "slab": "The slab was cut from the bulk crystal, with 4 atomic layers. The lowest 2 are held at the bulk's places. Its cell has 64 Pd, and one adsorbate on one side, which is 0.95 per nm².", "search": "The learned potential PET-MAD with D3 and another learned potential proposed poses from 240 starts and 48 further moves. DFT took a few steps in 12 trials, and went on to relax 4. The search was for the whole molecule, and didn't look for its reactions, whose products may lie much lower. Starts were put in contact, so a barrier may lie between the gas and a structure here.", "known_errors": "Against 16 measured energies of NH₃ and small organic molecules on Cu, Ag, Au and Pt, r²SCAN+rVV10 failed our check. It missed them by 0.22 eV on average (31% of their mean), always binding too strongly, and changes between like cases by 0.22 eV (42%). The other methods' errors in the energies were 11% in rev-vdW-DF2, 34% in vdW-DF2 and 55% in RPBE (4 cases). None of those adsorbates had Al. Against the RPA on its own structures, on Cu, Ru, Mo and TiN, r²SCAN+rVV10 bound molecules more strongly by 0.42 eV on average (44%, in 38 cases), and atoms and radicals by 0.45 eV (12%, in 17). rev-vdW-DF2 did so by 21% and 13%. In 70 random cases, two searches that were at least as thorough as this one differed by over 0.05 eV in five (by up to 1.2 eV, or about 50%), and in a sixth only one of them found a minimum with the molecule whole. So a lower structure is missed in a few per cent or more. In 25 cases, 1.3 to 2 times the area moved the energy by 0.02 eV on average (1%), and 0.19 at most. On ten metallic faces two more held layers moved CO's and O's energies by 0.06 eV on average (2%), and by 0.13 at most.", "notes": ["The energies count from a single molecule, but its vapour can be largely dimers or larger clusters, from which it would bind less strongly."], "doubts": ["Some of these results are doubtful; see the notes after them."], "adsorption_energy_eV": {"r²SCAN+rVV10": -3.03, "rev-vdW-DF2": null, "vdW-DF2": null}, "why_null": {"rev-vdW-DF2": "It didn't keep this form in that functional. It is split into C2H5Al (bonded to the surface's Pd) and 2 × C2H5 (bonded to the surface's Pd). Within the adsorbate 2 Al–C bonds opened.", "vdW-DF2": "It didn't keep this form in that functional. It is split into C2H5Al (bonded to the surface's Pd) and 2 × C2H5 (bonded to the surface's Pd). Within the adsorbate 2 Al–C bonds opened."}, "lower_product_from_another_start": {"about": "So in r²SCAN+rVV10 the whole adsorbate is at best metastable. The barrier to this wasn't calculated and may be high, and other products may lie lower.", "binding": "It is split into C2H5Al (bonded to the surface's Pd) and 2 × C2H5 (bonded to the surface's Pd). Within the adsorbate 2 Al–C bonds opened.", "energy_from_the_same_zero_eV": {"r²SCAN+rVV10": -3.58, "rev-vdW-DF2": -3.13, "vdW-DF2": -2.23}}, "in_r²SCAN+rVV10": {"geometry": {"about": "A bond here is a distance within 0.4 Å of the sum of two covalent radii, or 0.3 Å with H.", "binding": "Its Al is bonded to 3 Pd of the surface; 2 of its C are each bonded to 1 Pd of the surface.", "bonds_to_the_surface": {"adsorbate Al (which had bonds to 3 C) to surface Pd": {"ang": [2.36, 2.45, 2.46], "bond_index_ICOBI": [0.46, 0.33, 0.32]}, "adsorbate C (which had bonds to 1 C, 2 H and 1 Al) to surface Pd": {"ang": [2.12, 2.13], "bond_index_ICOBI": [0.5, 0.48]}}, "height_of_its_lowest_Al_over_the_outermost_Pd_ang": 1.85, "its_most_changed_bonds_free_and_adsorbed_ang": {"Al–C": [[1.963, 2.449], [1.963, 2.405], [1.963, 1.97]], "C–C": [[1.534, 1.518], [1.534, 1.519], [1.534, 1.535]], "C–H": [[1.099, 1.11], [1.092, 1.102], [1.092, 1.101], [1.098, 1.105]]}, "angles_free_and_adsorbed_deg": {"at its bonded Al": [[119.9, 120.0, 120.1], [97.1, 100.1, 101.9]]}, "largest_move_in_the_slab_but_for_H_ang": {"Pd": 0.23}, "shortest_distance_to_its_periodic_images_ang": 3.13}, "parts_of_the_energy_eV": {"straining_the_slab": 0.22, "straining_the_adsorbate": 3.79, "between_its_periodic_images_without_the_slab": -0.02, "joining_the_two_in_those_shapes": -7.02}, "rVV10's_term_within_the_whole_eV": -0.86, "bader_charges_e": {"net_on_the_adsorbate's_atoms": 1.03, "at_its_closest_bonds_before_and_after": {"adsorbate Al (which had bonds to 3 C)": [2.32, 2.24], "adsorbate C (which had bonds to 1 C, 2 H and 1 Al)": [-0.7, -0.23], "surface Pd": [-0.03, -0.43]}}, "dipole_of_the_free_adsorbate_debye": 0.01, "work_function_clean_and_covered_eV": [5.33, 4.31], "d_band_centre_of_the_clean_site_from_the_fermi_level_eV": {"Pd": -1.82}, "other_relaxed_structures": [{"binding": "Its Al is bonded to 3 Pd of the surface; 2 of its C are each bonded to 1 Pd of the surface.", "closest_bonds": ["adsorbate Al (which had bonds to 3 C) to surface Pd, 2.37 Å", "adsorbate Al (which had bonds to 3 C) to surface Pd, 2.46 Å"], "energy_from_the_same_zero_eV": -2.99}], "structure": {"about": "In Å, from the slab's nearest atom, with z along the outward normal.", "cell_ang": [[11.004, 0.0, 0.0], [-5.502, 9.529, 0.0], [0.0, 0.0, 28.0]], "adsorbate": ["Al -0.29 -1.78 1.66", "C -1.03 1.24 2.65", "C 0.19 0.59 2.03", "H -0.80 1.60 3.67", "H -1.35 2.12 2.07", "H -1.89 0.57 2.72", "H 0.63 -0.14 2.74", "H 1.01 1.31 1.91", "C 1.99 -4.01 2.62", "C 1.94 -2.60 2.07", "H 2.70 -4.63 2.05", "H 2.35 -4.01 3.66", "H 1.02 -4.52 2.60", "H 1.44 -1.95 2.82", "H 2.94 -2.15 2.01", "C -2.71 -2.42 3.19", "C -1.20 -2.22 3.35", "H -3.20 -1.53 2.79", "H -2.93 -3.23 2.49", "H -3.20 -2.67 4.14", "H -0.75 -3.14 3.74", "H -0.99 -1.45 4.10"], "nearest_atoms_of_the_slab": ["Pd 0.00 0.00 0.00", "Pd 1.41 -2.46 0.01", "Pd 2.75 -4.84 -0.23", "Pd -1.40 2.34 -0.23", "Pd -1.44 -2.47 -0.28", "Pd 1.39 2.36 -0.23", "Pd 4.15 -2.43 -0.22", "Pd -0.02 -4.83 -0.21", "Pd -4.14 -2.44 -0.21", "Pd 2.78 -0.04 -0.22", "Pd -2.77 -0.06 -0.20", "Pd -2.76 -4.83 -0.22", "Pd -4.13 2.32 -0.21", "Pd 5.50 -4.82 -0.22"]}}, "orbital_levels_from_the_vacuum_eV": {"about": "An empty level within 1.2 eV of the vacuum is left out.", "r²SCAN+rVV10": {"free_adsorbate": {"highest_filled": -5.91}}}, "notes_on_the_results": {"doubts": ["It counts as whole, but has 2 Al–C bonds stretched by over 18%, and so has gone part of the way to a reaction."]}, "runs_below": "They are those on the slab with its adsorbate, and any that ran out of memory. The references' had like inputs, and are left out with their warnings. The first steps were stopped after six on purpose, which the DFT code can call a failure.", "run_times": ["relaxations with a learned potential, and not DFT (86 atoms): 24 s on one shared H100.", "search for poses with the learned potential PET-MAD-S 1.6.0 and D3 (86 atoms): 1,506 s on 16 vCPUs (AMD EPYC).", "r²SCAN+rVV10 first steps from several poses in the DFT code, 4 runs (86 atoms): 506 to 3,251 s each on 8 vCPUs (AMD EPYC, Intel Xeon).", "r²SCAN+rVV10 relaxation, 3 runs (86 atoms): 251 to 1,989 s each on 8 vCPUs (Intel Xeon).", "r²SCAN+rVV10 single point, 4 runs (86 atoms): 369 to 1,582 s each on 8 vCPUs (AMD EPYC, Intel Xeon).", "rev-vdW-DF2 relaxation, 2 runs (86 atoms): 311 to 332 s each on 8 vCPUs (Intel Xeon).", "rev-vdW-DF2 single point, 2 runs (86 atoms): 277 to 316 s each on 8 vCPUs (Intel Xeon).", "vdW-DF2 relaxation, 2 runs (86 atoms): 418 to 763 s each on 8 vCPUs (Intel Xeon).", "vdW-DF2 single point, 2 runs (86 atoms): 85 to 131 s each on 16 vCPUs (AMD EPYC, Intel Xeon)."]}